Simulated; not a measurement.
{"formula": "MgPdZn11", "space_group": "C2/m", "property": "plasma frequency and Fermi velocity", "method": {"name": "r²SCAN", "program": "The DFT code and BoltzTraP2 26.3.1", "known_error": "In our tests on 28 metals, its plasma frequencies missed the measured ones by 13% in the median and were mostly too high, most of all in the magnets Fe and FeSn, at 1.7 and 2.6 times the measured."}, "notes": ["BoltzTraP2 interpolated the bands from 6538 irreducible k-points. The sums over the Fermi surface are at 300 K, without spin–orbit coupling. The plasma frequency is Drude's, unscreened. All electrons are taken to have one mean free path λ, which isn't calculated. Correlations that make electrons heavier are left out."], "structure": {"cell": {"a": 5.134, "b": 12.554, "c": 6.539, "beta": 112.04}, "sites": [["Mg", "2a", 0, 0, 0], ["Pd", "2c", 0, 0, 0.5], ["Zn", "2d", 0, 0.5, 0.5], ["Zn", "4e", 0.25, 0.25, 0], ["Zn", "8j", 0.1056, 0.3895, 0.2156], ["Zn", "8j", 0.168, 0.1743, 0.3533]], "relaxed_in": "r²SCAN", "starting_structure": "a calculated one from the Alexandria database"}, "values": {"plasma_frequency_eV": 6.2, "rms_fermi_velocity_1e5_m_per_s": 8.8, "resistivity_times_mean_free_path_1e-16_ohm_m2": 12.2, "lowest_plasma_frequency_eV": 5.56, "highest_plasma_frequency_eV": 6.59, "resistivity_times_mean_free_path_along_best_axis_1e-16_ohm_m2": 11.0, "resistivity_times_mean_free_path_along_worst_axis_1e-16_ohm_m2": 14.4}, "ground_state": {"method": "r²SCAN", "program": "dft", "energy_above_hull_meV_per_atom": 52, "magnetic_order": "none"}, "notes_on_the_results": {"notes": ["The plasma frequency is 6.59 eV along a, 6.39 along b and 5.56 normal to the ab plane, with a root mean square of 6.20. On their own k-mesh, these sums have 0.29 states per eV and atom at the Fermi level.", "The resistivity times λ is 11.0 × 10⁻¹⁶ Ω m² at 3° from a, 11.7 along b and 14.4 at 3° from the normal to the ab plane, with a harmonic mean of 12.2."]}, "run_times": {"this_property": ["r²SCAN single point with band energies, 13 runs (13 atoms, 240 k-points): from 15 s (bands at 125 k-points) to 2.8 min (bands at 1,635 k-points) on 16 vCPUs (Intel Xeon), summing to 11 min.", "BoltzTraP2, band interpolation and Boltzmann transport, 4 runs (13 atoms, 7 bands): from 8 s (125 irreducible k-points) to 32 s (2,390 irreducible k-points) on 4 vCPUs (AMD EPYC), summing to 61 s.", "BoltzTraP2, band interpolation and Boltzmann transport (13 atoms, 7 bands, 6,538 irreducible k-points): 1.9 min on 32 vCPUs (Intel Xeon).", "Together these used 4.1 vCPU-hours."]}}